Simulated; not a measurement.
{"formula": "KYCuSe3", "space_group": "P2_1/m", "property": "plasma frequency and Fermi velocity", "method": {"name": "r²SCAN+rVV10", "program": "The DFT code and BoltzTraP2 26.3.1", "known_error": "In our tests on 28 metals, its plasma frequencies missed the measured ones by 13% in the median and were mostly too high, most of all in the magnets Fe and FeSn, at 1.7 and 2.6 times the measured."}, "notes": ["BoltzTraP2 interpolated the bands from 1308 irreducible k-points. The sums over the Fermi surface are at 300 K, without spin–orbit coupling. The plasma frequency is Drude's, unscreened. All electrons are taken to have one mean free path λ, which isn't calculated. Correlations that make electrons heavier are left out."], "values": {"plasma_frequency_eV": 1.72, "rms_fermi_velocity_1e5_m_per_s": 2.32, "resistivity_times_mean_free_path_1e-16_ohm_m2": 40.9, "lowest_plasma_frequency_eV": 0.77, "highest_plasma_frequency_eV": 2.49, "resistivity_times_mean_free_path_along_best_axis_1e-16_ohm_m2": 20.7, "resistivity_times_mean_free_path_along_worst_axis_1e-16_ohm_m2": 167}, "structure": {"cell": {"a": 8.926, "b": 4.038, "c": 9.383, "beta": 107.28}, "sites": [["K", "2e", 0.2027, 0.25, 0.239], ["Y", "2e", 0.6751, 0.25, 0.1436], ["Cu", "2e", 0.083, 0.25, 0.6004], ["Se", "2e", 0.1044, 0.25, 0.8625], ["Se", "2e", 0.5394, 0.25, 0.8292], ["Se", "2e", 0.8054, 0.25, 0.4692]], "relaxed_in": "r²SCAN+rVV10", "starting_structure": "a calculated one from the Alexandria database"}, "ground_state": {"method": "r²SCAN+rVV10", "program": "dft", "energy_above_hull_meV_per_atom": 69, "magnetic_order": "none"}, "notes_on_the_results": {"notes": ["The plasma frequency is 2.49 eV along b, 1.46 at 18° from the normal to the ab plane and 0.77 at 18° from a, with a root mean square of 1.72. On their own k-mesh, these sums have 0.57 states per eV and atom at the Fermi level.", "The resistivity times λ is 20.7 × 10⁻¹⁶ Ω m² along b, 52.5 at 19° from the normal to the ab plane and 167 at 19° from a, with a harmonic mean of 40.9."]}, "run_times": {"this_property": ["r²SCAN+rVV10 single point with band energies, 7 runs (12 atoms, 144 k-points): from 16 s (bands at 72 k-points) to 68 s (bands at 1,308 k-points) on 16 vCPUs, summing to 4.2 min.", "BoltzTraP2, band interpolation and Boltzmann transport, 4 runs (12 atoms): from 2 s (6 bands, 72 irreducible k-points) to 6 s (7 bands, 1,308 irreducible k-points) on 4 vCPUs (AMD EPYC), summing to 13 s.", "Together these used 68 vCPU-minutes."]}}